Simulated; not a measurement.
{"formula": "Zr2Ge", "space_group": "I4/mmm", "property": "optical response and colour of a metal", "method": {"name": "r²SCAN", "program": "dft", "known_error": "In our tests on 21 metals, its reflectance near 633 nm missed the measured one by 4 percentage points in the median, but by 19 to 28 in copper, TiN and AuAl₂, and in an earlier test by 38 in VN."}, "notes": ["The spectrum is that of independent particles, without local fields or spin–orbit coupling. The free electrons' damping isn't calculated, but taken as 0.1 eV. The transitions between bands are smeared by 0.1 eV, and their lifetimes, which would smooth peaks and dips, are left out.", "A reflectance is a flat surface's at normal incidence, and the colour is that of its mirror reflection in daylight. They and ε are means over polarisations. The film is free-standing and has that mean ε, and the sunlight is AM1.5G. The sphere is far smaller than the wavelength, and a value for a range is a mean over photon energy.", "The lowest plasmon is taken as the first energy at which ε₁ rises through zero with an ε₂ under 2, or under 5 if that zero is sharp. The strongest peak of energy loss can lie far higher. Over 8 eV ε₁ often grazes zero, so the plasmon can be many eV wide, and another zero could have counted. Its energy hasn't been tested against measurement."], "caution": "The crystal's structure or ground state is in some doubt; see the notes after the results.", "values": {"unscreened_plasma_energy_of_free_electrons_eV": 4.22, "least_unscreened_plasma_energy_over_polarisations_eV": 3.36, "polarisation_of_plasmon_and_onset": "across c", "lowest_plasmon_eV": 16.96, "interband_onset_eV": null, "reflectance_percent": {"450 nm": 48, "550 nm": 52, "633 nm": 56, "650 nm": 56}, "permittivity_at_633_nm": {"ε1": -0.01, "ε2": 22}, "interband_ε2": {"0.5 eV": 57, "0.75 eV": 42, "1 eV": 28, "1.25 eV": 24, "1.5 eV": 26, "2 eV": 21, "3 eV": 15, "5 eV": 9.5}, "plasmonic_quality_−ε1/ε2_at_633_nm": 0.0, "colour_CIELAB": {"L*": 78, "a*": 1, "b*": 5, "C*": 5}, "sunlight_absorbed_by_an_opaque_piece_percent": 43, "daylight_through_a_10_nm_film_percent": 24, "width_of_hyperbolic_range_eV": 0.0, "absorption_of_a_small_sphere_in_water_um2_per_um3": {"400 to 700 nm": 15, "700 to 1350 nm": 5.2}, "mean_interband_ε2_from_800_to_2500_nm": 33}, "structure": {"cell": {"a": 3.937, "c": 15.483}, "sites": [["Zr", "4c", 0, 0.5, 0], ["Zr", "4e", 0, 0, 0.1803], ["Ge", "4e", 0, 0, 0.3612]], "relaxed_in": "r²SCAN", "starting_structure": "a calculated one from the Alexandria database"}, "ground_state": {"method": "r²SCAN", "program": "dft", "energy_above_hull_meV_per_atom": 57, "magnetic_order": "none"}, "notes_on_the_results": {"notes": ["The free electrons' plasma energy is 4.22 eV (4.6 across c and 3.4 along c). The plasmon is given for light polarised across c, where the crystal conducts best. That polarisation's ε₁ first rises through zero at 2.27 eV, but with an ε₂ of 16 that is too damped to count as a plasmon. The lowest zero that is sharp, or has little loss, is the plasmon at 16.96 eV.", "Up to 8 eV, the mean ε₂ of the transitions between bands has a local peak of 11 at 6.2 eV. For light polarised across c, the ε₂ of the transitions between bands is already over 1 at 0.3 eV, the lowest energy that is looked at, so no onset is given. A clear window, in which it stays under 1 just above the plasmon, is looked for only where the plasmon lies under 5 eV.", "At 633 nm, by axis, ε is −2.4 + 18i across c and 4.8 + 31i along c. Depending on the polarisation, it reflects 55% across c and 59% along c, a contrast of 4 points.", "The absorption of a small sphere of it in water has no strong, clear peak between 0.5 and 5 eV, but rises to 48 μm² per μm³ by 5 eV. The sphere's plasmon needs ε₁ near −3.5 and a small ε₂.", "From 4.72 eV to 6.50 eV, ε₁ is negative for one polarisation and positive for another, and that is the widest of several such stretches. But to count as hyperbolic it has to be larger in size than ε₂ in both, and no such range is 0.05 eV wide. Within that stretch it comes nearest at 5.52 eV, where ε is −2.3 + 9.7i across c and 3.4 + 7.0i along c.", "The remaining notes are on the crystal's structure and ground state.", "The crystal lies 57 meV per atom above another structure of this formula, one built by analogy with a form of Hf₂Ge, in space group I4/mcm."]}, "run_times": {"this_property": ["r²SCAN single point with independent-particle optics (6 atoms, 512 k-points, 94 bands, k·p interpolation between the k-points): 41 s on 4 vCPUs (AMD EPYC)."]}}